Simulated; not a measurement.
{"formula": "Ba3Zn2Bi2Sb2", "space_group": "C2/m", "property": "Mössbauer parameters", "of": {"nucleus": "121Sb"}, "method": {"name": "r²SCAN+rVV10", "program": "dft", "known_error": "In our tests its isomer shifts missed 16 measured ones by 0.5 mm/s on average, and its quadrupole couplings missed 83 measured ones of various elements, three of them Sb's, by 10% in the median."}, "notes": ["The parameters are for atoms at rest. Velocities are for the γ ray of 37.13 keV. The coupling is eQVzz, for the ground level's tabulated quadrupole moment Q of −543 mb (Stone, IAEA, INDC(NDS)-0833, 2021).", "The isomer shift is against InSb, from the density at the nucleus by a straight line that is fitted to the measured shifts of 16 sites. In our tests that line put InSb itself at +0.47 mm/s, and not at zero. How well it ranks similar crystals hasn't been tested.", "Spin–orbit coupling is left out, which can move the gradients at and beside Bi and Sb. In our tests it moved some heavy elements' by next to nothing, and Bi's in Bi₂Se₃ by over half."], "values": {"sites": {"Sb": {"isomer_shift_mm_per_s": 0.33, "quadrupole_coupling_mm_per_s": -16.14, "Vzz_1e21_V_per_m2": 36.8, "asymmetry": 0.63, "Vzz_axis": "towards a neighbouring Sb"}}}, "structure": {"cell": {"a": 17.979, "b": 4.838, "c": 7.654, "beta": 113.34}, "sites": [["Ba", "2a", 0, 0, 0], ["Ba", "4i", 0.1411, 0, 0.6015], ["Zn", "4i", 0.3346, 0, 0.0416], ["Bi", "4i", 0.2069, 0, 0.1757], ["Sb", "4i", 0.4932, 0, 0.3096]], "relaxed_in": "r²SCAN+rVV10", "starting_structure": "a calculated one from the Open Quantum Materials Database"}, "ground_state": {"method": "r²SCAN+rVV10", "program": "dft", "energy_above_hull_meV_per_atom": 29, "magnetic_order": "none"}, "notes_on_the_results": {"notes": ["By Löwdin's projections, Sb's valence shell holds 1.58 s and 3.79 p electrons, of which the p orbital along the axis of Vzz holds 0.98 electrons, and the two across it 1.40 each on average. These counts move charge from anions to cations, so they compare only between sites with like neighbours, and to about 0.03 electron. In our tests such counts followed large changes of a gradient, but not always those of about 10%. In a few test crystals an s electron was worth about −19 mm/s of shift, and a p electron +1."]}, "run_times": {"this_property": ["r²SCAN+rVV10 single point with electric field gradients, 2 runs (9 atoms): 27 s (648 k-points) and 51 s (1,617 k-points) on 16 vCPUs (AMD EPYC).", "r²SCAN+rVV10 single point (9 atoms, 320 k-points): 24 s on 16 vCPUs (AMD EPYC).", "Together these used 27 vCPU-minutes."]}}